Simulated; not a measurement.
{"formula": "LaPdPtIn", "space_group": "P-3m1", "property": "orbital make-up of the electronic states", "method": {"name": "r²SCAN, with Löwdin's projections of the states", "program": "our DFT code", "known_error": "In our tests on 61 crystals, our DFT code and VASP agreed within 0.05 eV on a centre and 1 point on a share nine times in ten, but another choice of orbitals often changes a share by 10 to 60% of itself, and typically moves a centre by 0.1 eV, or by 0.3 for an early metal's d and 0.7 for a metal's p."}, "notes": ["Our DFT code projects the states on free atoms' orbitals, made orthogonal by Löwdin's method, and our own script averages over energy, so counts and shares are approximate.", "A shell's centre is the mean energy of the middle 80% of its filled states, over all its element's atoms, and its marks are the means around their 10% and 90% points. Its count includes its share of the bonds, so a formally empty shell has one too.", "Energies are from the Fermi level, and states are counted down to −12 eV, or −17 for La 5d, In 5s and In 5p. A shell may have gaps between its marks, so its centre is a mean and needn't be a level. Weight in a distant band can pull a mark far out, and the centre too.", "Densities of states are of both spins, and are converged to about 5%, except beside narrow peaks and in dips. Those at the Fermi level are averaged over about 0.1 eV, so beside a steep edge they take in its tail.", "The rest of the states lies in shells that aren't named, such as most elements' outer s, or in no orbital, as between the atoms. Most metals' empty p shells aren't projected on, so their neighbours' counts and shares take in part of that weight.", "The d shell of La is wide enough to take in part of the neighbours' states, so its weight in the filled states and at the Fermi level can be too high.", "The f shell of La is empty in the free atom, so its count is mixed in from other states, and its weight in the filled states and at the Fermi level depends much on the projection.", "These states are calculated without spin–orbit coupling, which would split In 5p and Pt 5d."], "structure": {"cell": {"a": 4.645, "c": 9.461}, "sites": [["La", "2d", "1/3", "2/3", 0.2441], ["Pd", "2d", "1/3", "2/3", 0.5721], ["Pt", "2d", "1/3", "2/3", 0.914], ["In", "1a", 0, 0, 0], ["In", "1b", 0, 0, 0.5]], "relaxed_in": "r²SCAN", "starting_structure": "a calculated one from the Open Quantum Materials Database"}, "values": {"filled_shells": {"La 5d": {"electrons_per_atom": 2.1, "centre_eV": -2.68, "lower_mark_eV": -5.8, "upper_mark_eV": -0.4}, "La 4f": {"electrons_per_atom": 0.2, "centre_eV": -2.4, "lower_mark_eV": -4.3, "upper_mark_eV": -0.4}, "Pd 4d": {"electrons_per_atom": 9.3, "centre_eV": -3.05, "lower_mark_eV": -4.2, "upper_mark_eV": -2.0}, "Pt 5d": {"electrons_per_atom": 9.0, "centre_eV": -3.21, "lower_mark_eV": -4.6, "upper_mark_eV": -2.0}, "In 5s": {"electrons_per_atom": 1.2, "centre_eV": -6.06, "lower_mark_eV": -7.6, "upper_mark_eV": -1.5}, "In 5p": {"electrons_per_atom": 2.0, "centre_eV": -2.96, "lower_mark_eV": -5.3, "upper_mark_eV": -0.4}}, "states_at_the_fermi_level_per_eV_per_atom": 0.48, "mean_states_per_eV_per_atom_in_ranges_from_the_fermi_level": {"−1.5 to 0 eV": 0.42, "−0.3 to 0 eV": 0.42, "0 to 0.3 eV": 0.51, "0 to 1.5 eV": 0.6}, "shares_at_the_fermi_level_percent": {"In 5p": 33, "La 5d": 29, "Pd 4d": 8, "Pt 5d": 8, "La 4f": 4, "In 5s": 3, "the rest": 15}, "states_at_the_fermi_level_per_eV_per_atom_of_its_element": {"La 5d": 0.56, "La 4f": 0.071, "Pd 4d": 0.16, "Pt 5d": 0.16, "In 5s": 0.05, "In 5p": 0.64}}, "ground_state": {"method": "r²SCAN", "program": "our DFT code", "energy_above_hull_meV_per_atom": 17, "magnetic_order": "none"}, "notes_on_the_results": {"notes": ["Within 1.5 eV of the Fermi level the density of states, per eV and atom and averaged over about 0.1 eV, is highest (0.76) at +1.10 eV. It stays above half of that from −1.23 to +1.43 eV. Within 1.5 eV of the Fermi level it is lowest (0.32) at the upper end of that range."]}, "run_times": {"this_property": ["Our DFT code, r²SCAN single point with density of states (8 atoms, 324 k-points, 1,792-point k-mesh for the density of states): 14 s on 16 vCPUs (AMD EPYC)."]}}